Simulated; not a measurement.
{"formula": "Pb2CmSbO6", "space_group": "C2/c", "property": "Mössbauer parameters", "of": {"nucleus": "121Sb"}, "method": {"name": "r²SCAN", "program": "dft", "known_error": "In our tests its isomer shifts missed 16 measured ones by 0.5 mm/s on average, and its quadrupole couplings missed 83 measured ones of various elements, three of them Sb's, by 10% in the median."}, "notes": ["The parameters are for atoms at rest. Velocities are for the γ ray of 37.13 keV. The coupling is eQVzz, for the ground level's tabulated quadrupole moment Q of −543 mb (Stone, IAEA, INDC(NDS)-0833, 2021).", "The hyperfine field rests on the calculated magnetic order, leaves out its orbital and dipolar parts, and isn't given as a value. At Sb in Pd₂MnSb it was 15% too large (Phys. Rev. C 13, OSTI 7362589).", "The isomer shift is against InSb, from the density at the nucleus by a straight line that is fitted to the measured shifts of 16 sites. In our tests that line put InSb itself at +0.47 mm/s, and not at zero. How well it ranks similar crystals hasn't been tested.", "Spin–orbit coupling is left out, which can move the gradients at and beside Pb, Cm and Sb. In our tests it moved some heavy elements' by next to nothing, and Bi's in Bi₂Se₃ by over half.", "The gradients are those of the magnetic state, whose order, uneven filling of the orbitals or slight distortion can give a site a gradient or an asymmetry that the structure's symmetry forbids.", "The remaining notes are on the crystal's structure and ground state.", "Nearly all the compounds of Cm from which the hull is built are copies of like elements' compounds, so a missing competing phase is likelier than usual.", "The gap in r²SCAN is typically 20 to 30% too narrow, by our tests.", "With spin–orbit coupling a gap in r²SCAN is usually too narrow, so it needn't be nearer the real one than the gap without.", "r²SCAN can choose the wrong magnetic order, or give one to a crystal that really has none."], "values": {"sites": {"Sb": {"isomer_shift_mm_per_s": 7.93, "quadrupole_coupling_mm_per_s": -1.7, "Vzz_1e21_V_per_m2": 3.88, "asymmetry": 0.28, "Vzz_axis": "at 53° to its shortest bond (to O)", "contact_hyperfine_field_T": null}}}, "structure": {"cell": {"a": 10.393, "b": 5.872, "c": 10.356, "beta": 107.94}, "sites": [["Pb", "8f", 0.1333, 0.2157, 0.6242], ["Cm", "4e", 0, 0.2537, 0.25], ["Sb", "4c", 0.25, 0.25, 0], ["O", "8f", 0.0988, 0.1933, 0.0784], ["O", "8f", 0.1543, 0.0478, 0.8448], ["O", "8f", 0.1643, 0.4751, 0.3945]], "relaxed_in": "r²SCAN", "starting_structure": "a guess, made by putting other elements into another crystal's structure, with its cell estimated from like compounds, by learned potentials and a fit to DFT's volumes"}, "ground_state": {"method": "r²SCAN", "program": "dft", "energy_above_hull_meV_per_atom": 26, "magnetic_order": "antiferromagnetic"}, "notes_on_the_results": {"notes": ["At Sb the calculation gives a contact hyperfine field of zero.", "By Löwdin's projections, Sb's valence shell holds 1.00 s and 1.79 p electrons, of which the p orbital along the axis of Vzz holds 0.59 electrons, and the two across it 0.60 each on average. These counts move charge from anions to cations, so they compare only between sites with like neighbours, and to about 0.03 electron. In our tests an imbalance of under 0.2 electron followed the gradient poorly. In a few test crystals an s electron was worth about −19 mm/s of shift, and a p electron +1."]}, "run_times": {"this_property": ["r²SCAN single point with electric field gradients (20 atoms, 147 k-points, spin-polarised): 32 s on 16 vCPUs (AMD EPYC).", "r²SCAN single point (20 atoms, 147 k-points, spin-polarised): 42 s on 16 vCPUs (AMD EPYC).", "Together these used 20 vCPU-minutes."]}}